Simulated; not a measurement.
{"formula": "Ru2TiGe", "space_group": "Fm-3m", "property": "relaxed structure and ground state", "method": {"name": "BLYP", "program": "dft", "in_general": "The crystal is relaxed with density functional theory in a plane-wave PAW code, using BLYP, a GGA functional, with spin. DFT starts from a learned potential's guess (PET-MAD or PET-OMat) where that lies near the starting structure, and from the starting structure too where the guess goes far. A few collinear magnetic orders are tried wherever a moment survives, and the relaxation keeps the starting symmetry unless such an order lowers it. All this is at 0 K, for perfectly ordered crystals, without zero-point energy, spin–orbit coupling, a Hubbard U or long-range dispersion forces."}, "structure": {"cell": {"a": 6.17}, "sites": [["Ru", "8c", 0.25, 0.25, 0.25], ["Ti", "4a", 0, 0, 0], ["Ge", "4b", 0.5, 0.5, 0.5]], "relaxed_in": "BLYP", "starting_structure": "a calculated one from the Materials Cloud three-dimensional crystals database, as copied in the data set Massive Atomic Diversity", "before_relaxation": {"space_group": "Fm-3m", "cell": {"a": 6.007}, "sites": [["Ru", "8c", 0.25, 0.25, 0.25], ["Ti", "4a", 0, 0, 0], ["Ge", "4b", 0.5, 0.5, 0.5]]}}, "values": {"volume_Å3_per_atom": 14.68, "density_g_per_cm3": 9.12, "formation_energy_eV_per_atom": -0.569, "band_gap_eV": 0.0, "magnetic_order": "none"}, "notes_on_the_results": {"notes": ["Relaxed Ru₂TiGe: space group Fm-3m, 4 atoms in the primitive cell, 14.68 Å³ per atom, 9.12 g/cm³", "Neighbours: Ru has 4 Ge at 2.67 Å, 4 Ti at 2.67 Å and 6 Ru at 3.09 Å. Ti has 8 Ru at 2.67 Å and 6 Ge at 3.09 Å. Ge has 8 Ru at 2.67 Å and 6 Ti at 3.09 Å.", "Formation energy: −0.569 eV per atom, from hcp Ru (space group P6_3/mmc), hcp Ti (space group P6_3/mmc) and Ge (space group Fd-3m).", "Magnetism: no moments. No lower state came from starting with parallel spins.", "Band gap (BLYP): none, or under 0.05 eV, as the valence and conduction bands touch or nearly do. The density of states at the Fermi level, averaged over about 0.1 eV, is under 0.02 per eV per atom."]}, "run_times": {"this_calculation": ["BLYP single point, 4 runs (4 atoms): from 3 s (6×6×6 k-mesh, spin-polarised) to 4 s (8×8×8 k-mesh, spin-polarised, light settings) on 4 vCPUs (AMD EPYC), summing to 14 s.", "BLYP relaxation, 2 runs (4 atoms): 4 s (9×9×9 k-mesh, 5 steps) and 7 s (15×15×15 k-mesh, 4 steps) on 4 vCPUs (AMD EPYC).", "BLYP single point with band energies, 4 runs (4 atoms, 9×9×9 k-mesh): from 3 s (bands at 11 k-points) to 5 s (bands at 376 k-points) on 4 vCPUs (AMD EPYC), summing to 15 s.", "Together these used 2.7 vCPU-minutes."]}}